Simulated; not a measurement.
{"formula": "ScZrCr4", "space_group": "I-4m2", "property": "magnetic ordering temperature, exchange couplings and magnons", "method": {"name": "r²SCAN linear response, with a classical Monte Carlo", "program": "The DFT code and UppASD 6.0.2"}, "notes": ["The spins are turned slightly, with all the electrons free to relax, and the energy is mapped on E = −Σ J e·e over pairs of unit vectors, so a positive J favours parallel spins.", "The Curie–Weiss temperature is much rougher than an ordering temperature, and can have the wrong sign where couplings compete.", "A coupling's neighbours are the number of such pairs that an atom of its first site has, on average.", "The remaining notes are on the crystal's structure and ground state.", "r²SCAN puts the magnetic metals Cr, Fe and Co too low in energy beside many of their compounds, so one that has been made can seem unstable, most of all where that element is among its competing phases.", "r²SCAN can give a metal moments that are too large, or that the real one lacks, and can choose the wrong order.", "r²SCAN's large moments on Cr made several metals' volumes over 5% too large in our tests."], "caution": "Some of these results are doubtful; see the notes after them.", "values": {"neel_temperature_K": 620, "mean_field_temperature_K": 1590, "curie_weiss_temperature_K": -3000, "model_keeps_the_order": true, "magnon_bandwidth_meV": 499, "fastest_magnon_speed_km_per_s": 99, "slowest_magnon_speed_km_per_s": 79, "mean_spins_with_what_they_induce_μB": {"Cr": 2.66}, "chief_couplings": [{"pair": "Cr–Cr", "distance_Å": 2.59, "neighbours": 4, "spins": "opposed", "J_meV": -161.4}, {"pair": "Cr–Cr", "distance_Å": 2.73, "neighbours": 2, "spins": "parallel", "J_meV": -118.6}, {"pair": "Cr–Cr", "distance_Å": 4.41, "neighbours": 4, "spins": "parallel", "J_meV": 4.2}, {"pair": "Cr–Cr", "distance_Å": 5.18, "neighbours": 4, "spins": "parallel", "J_meV": 6.1}, {"pair": "Cr–Cr", "distance_Å": 5.18, "neighbours": 4, "spins": "parallel", "J_meV": -4.2}, {"pair": "Cr–Cr", "distance_Å": 5.46, "neighbours": 2, "spins": "parallel", "J_meV": 8.1}, {"pair": "Cr–Cr", "distance_Å": 5.46, "neighbours": 2, "spins": "parallel", "J_meV": -4.3}, {"pair": "Cr–Cr", "distance_Å": 5.54, "neighbours": 2, "spins": "opposed", "J_meV": 11.8}, {"pair": "Cr–Cr", "distance_Å": 5.54, "neighbours": 2, "spins": "opposed", "J_meV": 2.9}]}, "structure": {"cell": {"a": 5.457, "c": 6.925}, "sites": [["Sc", "2a", 0, 0, 0], ["Zr", "2c", 0, 0.5, 0.25], ["Cr", "8i", 0.2497, 0, 0.3756]], "relaxed_in": "r²SCAN", "starting_structure": "a calculated one from the Alexandria database"}, "ground_state": {"method": "r²SCAN", "program": "dft", "energy_above_hull_meV_per_atom": 157, "magnetic_order": "antiferromagnetic", "kind_of_order_is_decided_in_this_method": null}, "notes_on_the_results": {"notes": ["The state that began with all its spins parallel has lost its moments, and lies 178 meV per spin above this order in r²SCAN, which is far less than parallel spins do in the model. So its spins don't follow the model, and none of these values can be relied on.", "In this calculation it is a metal.", "All of one atom's couplings add up to: Cr +411 meV. In such a sum each counts as positive where it favours this order. The model fades them out between 12 and 24 Å, and each sum is of the faded ones, though the chief couplings are given whole. In the model, parallel spins lie 594 meV per spin above this order, with the structure held.", "In the model this order is stable against every small turn, so no spiral, canting or other order lies lower.", "Couplings that oppose this order cancel 50% of those that favour it. The Monte Carlo's figure is sensitive to errors in that share.", "The magnons are from linear spin-wave theory without anisotropy. The higher magnons would be broadened by the electrons' spin flips.", "The response is on a k-mesh of 1,000 points, with a smearing of 0.1 eV.", "A metal's distant couplings converge slowly. In our test on 142 metals of up to 16 atoms, by the force theorem, a k-mesh 1.5 times as fine, with the couplings faded out by 36 Å, changed the mean-field temperature by a median 1%. It changed those stiffnesses and magnon speeds that we would give as values by a median 3%, and one in ten by over 14%, and it reversed the order's stability against small turns in 9 of the metals.", "The remaining notes are on the crystal's structure and ground state.", "Whether the kind of order is decided isn't given, since it didn't pass our checks.", "The crystal's relaxation began in space group F-43m with 6 atoms in the primitive cell, and didn't keep that symmetry."]}, "run_times": {"this_property": ["r²SCAN single point (6 atoms, 144 k-points, spin-polarised, light settings): 9 s on 4 vCPUs (AMD EPYC).", "r²SCAN single point with exchange couplings (6 atoms, 10×10×10 k-mesh, spin-polarised): 8.3 min on 16 vCPUs (Intel Xeon).", "UppASD, classical Heisenberg Monte Carlo temperature scan with the model's ground state and spin waves (4 spins and 4,516 couplings per cell, supercells of some thousands of spins): 6.6 min on 4 vCPUs (AMD EPYC).", "Together these used 2.7 vCPU-hours."]}}